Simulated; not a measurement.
{"formula": "YCl3", "space_group": "C2/m", "property": "phonon spectrum", "method": {"name": "harmonic phonons by finite displacements in r²SCAN+rVV10", "program": "The DFT code for the forces and phonopy 4.13 for the dynamical matrices, with our own scripts for the force constants, their interpolation and the sums", "known_error": "In our tests of r²SCAN on insulators without moments, the highest optical frequency at Γ, without any longitudinal shift, was typically 1.3% from the measured one (91 crystals) and the entropy at 298 K 1.2% (62), with nine in ten within about 6 and 4%, but one soft polar mode was 30% too low. Those tests had phonopy's usual interpolation, and not this one, which hasn't been tested against measurement. It's least sure for the softest sound waves, which it can make too stiff or too soft, and so for the displacements, above all in layers, chains or molecules."}, "notes": ["The force constants are from frozen waves at 9 distinct wavevectors, on a superlattice that is at least 13 Å across.", "The LO–TO splitting is from Born charges and ε∞ found by perturbation theory with r²SCAN.", "The optical frequencies at Γ are without the shift of the longitudinal modes.", "The sums over the modes are given whether or not the crystal survives to each temperature, and leave out anharmonicity and thermal expansion.", "An instability between the calculated wavevectors could be missed, as could a weak one to a uniform strain.", "The Debye temperature is that of a Debye spectrum with the same mean frequency, and can lie far from the usual one, which rests on the sound waves.", "Wavevectors q are in the reciprocal axes of the conventional cell. After ≡ comes the shortest equivalent one.", "The remaining notes are on the crystal's structure and ground state.", "A real form can lie above another if it is made at high pressure or temperature. DFT can also misrank two forms, as r²SCAN puts rutile above anatase, and hcp Co above bcc.", "The gap of a halide in r²SCAN+rVV10 is typically 25 to 35% too narrow, by our tests."], "caution": "Some of these results are doubtful; see the notes after them.", "structure": {"cell": {"a": 6.855, "b": 11.826, "c": 6.332, "beta": 110.98}, "sites": [["Y", "4g", 0, 0.1663, 0], ["Cl", "4i", 0.22, 0, 0.2527], ["Cl", "8j", 0.2408, 0.178, 0.755]], "relaxed_in": "r²SCAN+rVV10", "starting_structure": "a measured one from the Crystallography Open Database"}, "values": {"has_imaginary_modes": null, "highest_frequency_cm-1": 313, "optical_frequencies_at_gamma_cm-1": [51, 64, 65, 69, 94, 105, 110, 140, 141, 206, 208, 210, 211, 225, 234, 234, 256, 264, 272, 273, 273], "highest_longitudinal_frequency_at_gamma_cm-1": 311, "frequencies_at_zone_boundary_cm-1": {"q = (1, 0, 0) ≡ (0, 1, 0)": [15, 37, 44, 58, 68, 81, 82, 88, 89, 98, 132, 142, 207, 211, 213, 216, 218, 243, 255, 256, 258, 278, 287, 306], "q = (1/2, 1/2, 0)": [24, 37, 44, 68, 74, 75, 87, 88, 88, 94, 126, 138, 208, 209, 214, 219, 226, 241, 255, 258, 259, 274, 280, 301], "q = (0, 0, 1/2)": [25, 26, 47, 53, 62, 68, 72, 86, 107, 109, 141, 141, 207, 207, 208, 212, 225, 234, 235, 250, 263, 272, 273, 313], "q = (1/2, 1/2, 1/2)": [29, 40, 42, 57, 60, 77, 87, 90, 91, 95, 128, 142, 206, 208, 217, 217, 221, 244, 253, 259, 265, 268, 287, 291], "q = (1, 0, 1/2) ≡ (0, 1, 1/2)": [34, 35, 48, 67, 67, 70, 90, 91, 92, 92, 123, 140, 206, 212, 217, 220, 226, 249, 251, 257, 259, 275, 279, 282]}, "dispersion_cm-1": {"(ζ, 0, 0)": {"ζ = 0": [0, 0, 0, 51, 65, 65, 69, 94, 110, 112, 140, 141, 206, 208, 211, 216, 225, 234, 256, 264, 267, 272, 273, 310], "ζ = 1/4*": [19, 20, 40, 52, 65, 69, 73, 89, 104, 112, 132, 140, 205, 211, 211, 221, 223, 238, 255, 259, 261, 276, 277, 307], "ζ = 1/2*": [34, 39, 50, 63, 65, 77, 77, 85, 92, 109, 118, 140, 203, 211, 213, 224, 227, 245, 249, 256, 257, 279, 281, 299], "ζ = 3/4*": [40, 42, 46, 60, 70, 71, 77, 83, 98, 107, 119, 142, 204, 211, 212, 223, 225, 244, 250, 255, 257, 279, 287, 298], "ζ = 1": [15, 37, 44, 58, 68, 81, 82, 88, 89, 98, 132, 142, 207, 211, 213, 216, 218, 243, 255, 256, 258, 278, 287, 306]}, "(0, ζ, 0)": {"ζ = 0": [0, 0, 0, 51, 64, 65, 69, 94, 105, 117, 140, 141, 206, 210, 211, 214, 225, 234, 256, 263, 272, 273, 273, 311], "ζ = 1/4*": [9, 11, 25, 51, 64, 66, 69, 93, 104, 117, 139, 141, 206, 210, 211, 215, 224, 235, 256, 262, 269, 274, 277, 310], "ζ = 1/2*": [16, 21, 49, 50, 61, 69, 70, 91, 99, 114, 134, 141, 206, 211, 211, 215, 222, 238, 256, 260, 264, 276, 281, 308], "ζ = 3/4*": [16, 31, 48, 59, 68, 70, 77, 89, 94, 105, 132, 141, 206, 211, 212, 216, 219, 241, 256, 258, 258, 278, 285, 306], "ζ = 1": [15, 37, 44, 58, 68, 81, 82, 88, 89, 98, 132, 142, 207, 211, 213, 216, 218, 243, 255, 256, 258, 278, 287, 306]}, "(0, 0, ζ)": {"ζ = 0": [0, 0, 0, 51, 65, 68, 69, 94, 105, 110, 140, 141, 206, 208, 210, 211, 225, 234, 234, 256, 264, 272, 273, 311], "ζ = 1/8*": [10, 10, 17, 52, 65, 65, 72, 93, 106, 110, 141, 141, 206, 208, 209, 212, 224, 234, 235, 255, 263, 272, 273, 312], "ζ = 1/4": [18, 18, 33, 53, 62, 65, 73, 90, 108, 109, 141, 141, 206, 208, 208, 212, 224, 234, 236, 253, 262, 272, 274, 312], "ζ = 3/8*": [23, 23, 43, 53, 62, 67, 72, 87, 108, 109, 141, 141, 207, 207, 208, 212, 224, 234, 235, 250, 262, 273, 273, 313], "ζ = 1/2": [25, 26, 47, 53, 62, 68, 72, 86, 107, 109, 141, 141, 207, 207, 208, 212, 225, 234, 235, 250, 263, 272, 273, 313]}}, "density_of_states": {"bin_width_cm-1": 20, "percent_of_modes": [1, 6, 9, 12, 8, 6, 4, 3, 0, 0, 15, 8, 13, 8, 6, 2]}, "mean_frequency_cm-1": 161, "mean_frequency_by_element_cm-1": {"Y": 151, "Cl": 165}, "debye_temperature_of_the_mean_frequency_K": 310, "widest_gap_cm-1": 59, "branch_groups": [{"branches": 12, "range_cm-1": [0, 142], "kinetic_energy_percent": {"Cl": 70, "Y": 30}}, {"branches": 12, "range_cm-1": [201, 313], "kinetic_energy_percent": {"Cl": 80, "Y": 20}}], "zero_point_energy_meV_per_atom": 30.0, "vibrational_free_energy_meV_per_atom": {"50 K": 29, "100 K": 23, "200 K": 0, "298 K": -33, "600 K": -179, "1000 K": -432}, "vibrational_entropy_J_per_K_mol_atoms": {"50 K": 6.4, "100 K": 14.9, "200 K": 28.2, "298 K": 37.3, "600 K": 54.1, "1000 K": 66.7}, "isochoric_heat_capacity_J_per_K_mol_atoms": {"50 K": 8.9, "100 K": 16.0, "200 K": 21.8, "298 K": 23.4, "600 K": 24.5, "1000 K": 24.8}, "isochoric_specific_heat_at_298_K_J_per_g_K": 0.479, "mean_on_site_force_constant_N_per_m": {"Y": 170, "Cl": 72}, "rms_displacement_along_one_axis_at_298_K_Å": null, "rms_displacement_along_one_axis_at_0_K_Å": null, "rms_displacement_by_axis_at_298_K_Å": null}, "measured": ["The measured heat capacity is 24.6 J/(K·mol of atoms), at 298 K, by adiabatic calorimetry (assessed by Aristova et al., 2019).", "The measured standard entropy is 37.85 J/(K·mol of atoms), at 298 K, by adiabatic calorimetry (assessed by Aristova et al., 2019).", "A measured heat capacity is at constant pressure, and so tends to lie above one at constant volume. It also includes any share of the spins and of the conduction electrons.", "A measured entropy includes any share of the spins and of the conduction electrons, and what expansion adds, which a value at a fixed volume leaves out.", "Measured: heat capacity 23.41 cal/(mol K), or 24.49 J/(K·mol of atoms) (298 K).", "Measured: heat capacity 92 J/(mol K) (298 K).", "Measured: standard entropy 32.7 cal/(mol K), or 34.2 J/(K·mol of atoms) (CrCl3 type, 298 K).", "Measured: standard entropy 32.7 cal/(mol K) (CrCl3 type, 298 K)."], "ground_state": {"method": "r²SCAN+rVV10", "program": "dft", "energy_above_hull_meV_per_atom": 29, "magnetic_order": "none"}, "notes_on_the_results": {"notes": ["For the interpolation, each force constant, apart from the dipoles' part, which is summed by Ewald's method, is shared among its pair's periodic images, with weights that fall as the seventh power of their distance, and the shares are then adjusted to meet Born and Huang's conditions of rotational invariance and zero stress. That leaves the modes at the superlattice's own wavevectors as they were calculated.", "The zone's boundary is listed only where a wave doubles the cell. The softest mode there has 62% of its kinetic energy on Cl and 38% on Y. Cl moves furthest.", "A mode at Γ or on the zone's boundary is too soft, beside the calculation's noise, to be sure of its frequency or that it's real, so the displacements are unsettled and may be far off, and the sums at 50 to 200 K are less sure than the rest.", "The dispersion's lines are in the reciprocal axes of the conventional cell, and run from Γ up to the wave that doubles the primitive cell. A point with * is interpolated, which is least sure for the lowest branches, and can make a real mode imaginary, or an imaginary one real. At ζ = 0 the longitudinal modes have their shift for that direction.", "The remaining notes are on the crystal's structure and ground state.", "The crystal lies 29 meV per atom above another structure of this formula, one from our own calculations in space group Cmcm."]}, "run_times": {"this_property": ["r²SCAN+rVV10 single point, 60 runs: from 12 s (8 atoms, 48 k-points) to 40 s (16 atoms, 24 k-points) on 4 vCPUs (AMD EPYC), summing to 23 min.", "r²SCAN+rVV10 single point, 26 runs (32 atoms, 12 k-points): 11 to 17 s each on 16 vCPUs (AMD EPYC), summing to 6.1 min.", "r²SCAN DFPT permittivity and Born charges with their ground state (8 atoms, 36 k-points, further k-points of its own for the field's response): 9 s on 16 vCPUs (AMD EPYC).", "phonopy, phonon spectrum and thermal properties from given force constants (8 atoms): 2 s on 4 vCPUs (AMD EPYC).", "phonopy, phonon spectrum and thermal properties from given force constants (8 atoms): 10 s on 1 vCPU (Intel Xeon).", "phonopy, phonon density of states from given force constants (8 atoms): 3 s on 1 vCPU (Intel Xeon).", "phonopy, phonon dispersion from given force constants (8 atoms): 1 s on 1 vCPU (Intel Xeon).", "Together these used 3.2 vCPU-hours."]}}